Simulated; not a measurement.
{"formula": "ScTi2In", "space_group": "Ama2", "property": "Bader charges", "method": {"name": "r²SCAN, with Bader's analysis of the density", "program": "our DFT code", "known_error": "In our tests on over 100 crystals, our DFT code's and VASP's mean charges of an element differed by 0.01 e in the median, and by about 0.3 e at most, in perchlorates, where our DFT code's match a calculation with all the electrons."}, "notes": ["Sites are numbered by element in the order of the structure's list, and are given only where an element's atoms differ by 0.05 e or more.", "A Bader charge is not an oxidation state: in a salt it's usually smaller, and in an alloy it also counts how the atoms share the space.", "Our own script averages the atoms' charges, and gives any maximum of the density on a bond between two like atoms of a non-metal or metalloid to those atoms.", "Electrons between the atoms, as in an electride, count as an atom's unless the density has a maximum there.", "The remaining notes are on the crystal's structure and ground state.", "r²SCAN can give a metal moments that are too large, or that the real one lacks, and can choose the wrong order."], "structure": {"cell": {"a": 4.913, "b": 10.195, "c": 6.425}, "sites": [["Sc", "4b", 0.25, 0.1028, 0], ["Ti", "4b", 0.25, 0.1014, 0.5051], ["Ti", "4b", 0.25, 0.3605, 0.7652], ["In", "4b", 0.25, 0.3416, 0.2515]], "relaxed_in": "r²SCAN", "starting_structure": "a calculated one from the Open Quantum Materials Database"}, "values": {"mean_charges_e": {"Sc": 1.23, "Ti": 0.35, "In": -1.93}, "charges_of_unlike_sites_e": {"Ti1": 0.52, "Ti2": 0.18}, "mean_basin_volumes_Å3": {"Sc": 13.1, "Ti": 17.7, "In": 32.0}}, "ground_state": {"method": "r²SCAN", "program": "our DFT code", "energy_above_hull_meV_per_atom": 33, "magnetic_order": "ferromagnetic"}, "run_times": {"this_property": ["Our DFT code, r²SCAN single point with Bader charges (8 atoms, 576 k-points, spin-polarised): 52 s on 16 vCPUs (Intel Xeon)."]}}